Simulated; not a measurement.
{"subject": "Ge with O on 3.12% of the Ge sites (1.4×10²¹ cm⁻³)", "series": ["Dopants on 3.12% of the Ge sites of Ge (1.4×10²¹ cm⁻³)", "O in Ge"], "host": {"name": "Ge", "space_group": "Fd-3m", "conventional_vectors_ang": {"a": [5.676, 0.0, 0.0], "b": [0.0, 5.676, 0.0], "c": [0.0, 0.0, 5.676]}, "about": "Its lattice was relaxed beforehand in our DFT code, with r²SCAN. Its conduction edge is taken at L, whose valleys hold nearly all of its electrons, though at this lattice most of these methods put the valley at Γ a little lower.", "conduction_edge_at": "L", "valence_edge_at": "Γ"}, "cell": {"about": "One neutral dopant in a periodic cell with the undoped lattice, so the dopants form an ordered array, all of them substitutional, with no pairs, clusters or compensating defects. It doesn't show whether so much can be dissolved, or how much of it would be active in a real sample. In particular, one neutral dopant can't form a negative DX centre by taking another's electron.", "formula": "Ge31O", "nearest_dopants_apart_ang": 9.8, "vectors_ang": [[-5.676, 5.676, 5.676], [5.676, -5.676, 5.676], [5.676, 5.676, -5.676]]}, "structure": {"method": "r²SCAN in VASP 6.6.1 (our patched build), on a k-mesh of 3×3×3, through Γ, with our own optimiser. PBEsol first relaxed 6 starts with no symmetry in a cell of 64 atoms: the dopant on its site, with its neighbours moved out or in, with a bond broken in either of two ways, and shaken. r²SCAN then relaxed the lowest few there, each with the symmetry that it nearly had, and the best once more with no symmetry and a bond stretched. The lowest, and up to three others that might be lower at this concentration, were then relaxed in this cell. A form with less symmetry is taken only if it's lower by about 0.03 eV. In r²SCAN, a dopant whose valence differs from the replaced atom's began with a moment, and unless one is given lost it, or was lower without it. A hybrid's own relaxation, which wasn't run, might trap a carrier that this leaves free. This form came from a further start in r²SCAN, with one or two bonds broken and no moment.", "known_error": "The search can miss a lower form for a dopant with two or more spare electrons. ", "site": "Ge site, beside 4 Ge", "point_group": "mm2", "keeps_the_site's_symmetry": false, "dopant's_move_ang": 0.99, "bonds_ang": ["Ge 1.851", "Ge 1.851", "Ge 2.958", "Ge 2.958"], "the_replaced_atom's_bonds_ang": ["Ge 2.458", "Ge 2.458", "Ge 2.458", "Ge 2.458"], "atoms_near_the_dopant_ang": ["O 0.000 0.000 0.000", "Ge -0.617 1.234 1.234", "Ge -0.617 -1.234 -1.234", "Ge 2.486 -1.133 1.133", "Ge 2.486 1.133 -1.133", "Ge -1.943 -0.032 2.866", "Ge -1.943 2.866 -0.032", "Ge -1.943 0.032 -2.866", "Ge -1.943 -2.866 0.032", "Ge 1.024 -2.641 2.641", "Ge 1.024 2.640 -2.640", "Ge 1.005 2.660 2.660", "Ge 1.005 -2.660 -2.660", "Ge -3.352 1.512 -1.512", "Ge -3.352 -1.512 1.512"], "other_forms": [{"energy_over_it_eV": 0.18, "site": "Ge site, beside 4 Ge", "point_group": "3m", "keeps_the_site's_symmetry": false, "dopant's_move_ang": 0.79, "bonds_ang": ["Ge 2.049", "Ge 2.049", "Ge 2.049", "Ge 3.047"]}, {"energy_over_it_eV": 0.34, "site": "Ge site, beside 4 Ge", "point_group": "-43m", "keeps_the_site's_symmetry": true, "dopant's_move_ang": 0.0, "bonds_ang": ["Ge 2.230", "Ge 2.230", "Ge 2.230", "Ge 2.230"]}], "notes": ["Here the host is distorted throughout the cell, which changes its bands too.", "Another site or form lies close, and the other methods might prefer it."]}, "lattice_strain": {"method": "r²SCAN in VASP 6.6.1 (our patched build): the doped cell's stress, less the undoped cell's and corrected for the plane waves' cutoff and the forces left on its atoms, over the host's stiffness. This is the strain that would free the cell, to first order, averaged over the dopant's orientations. It includes the free carriers' own effect. The bands below are at the undoped lattice, and the gap's further change is the undoped host's under this strain, in r²SCAN.", "known_error": "Against measured lattices, for 17 dopants in Si, Ge, diamond, GaAs, GaSb and two oxides, the median error in the strain over the dopants' density was 0.25 Å³, or 9%, with every sign right, which passed our check. In those oxides, Nb's in SrTiO₃ was 1% too large, and Sn's in In₂O₃ 37% too small. It has no layered host.", "mean_linear_strain_percent": -0.624, "linear_strain_over_the_dopants'_density_ang3": -4.57, "gap's_further_change_eV": 0.063}, "bands": {"method": "Each method is a self-consistent run in VASP 6.6.1 (our patched build) on the structure above, with a Gaussian smearing of 0.08 eV and no spin–orbit coupling. Our own script unfolds its orbitals by projecting them on the host's Bloch states. A doped cell's band edge is where most of the weight of the host's edge state has gone, so the dopant's own states may lie in the gap beyond it. Where the dopant splits degenerate states, an edge or valley is the mean of those that fold onto one k-point of the cell. Changes are from the same cell with no dopant, and an edge's own shift is against the mean potential at the cores of the host's atoms beyond the dopant's neighbours. A share on an atom is that of the weight within all the atoms' spheres. Carriers count as free where over half of their orbital (or 35%, if that gives a whole number of them) lies on the host's few states nearest the edge, or nearly all on its nearest dozen, and the edge itself holds some. Two filled orbitals that share one such state evenly count as one. The plane waves reach 430 eV, with the PAW files Ge_GW and O_GW. Levels are from the doped cell's valence edge, and their ranges are over the k-points that were run. The dopant's own are the states with over a quarter of their weight on it, within the energies that were looked at. For these levels, an edge that isn't well defined is taken as the undoped cell's, aligned by the potential at the cores, or, in a cell with no free carriers or partly filled band, as its lowest empty level, if that is higher.", "known_error": "Which of a dopant's carriers are bound, and its own levels, weren't checked against measurements, and one dopant in a cell can't be a mixture of charge states. Mo on 6.25% of In₂O₃'s In sites has no free electrons here in HSE06, though measured Mo-doped films have 2 to 5×10²⁰ cm⁻³. In our tests on F in ZnO and Al in Si, a cutoff of 620 eV with finer grids moved the meta-GGAs' change of gap, Fermi level and mass by at most 1%. For Al in 54 atoms of Si, a finer k-mesh moved HSE06's by 3%, 1% and under 1%. The array's shape matters. For 147 dopants in two shapes of cell, scaled to one concentration, r²SCAN's change of gap differed by a median of 0.012 eV (28% of it), and for one in ten by over 0.04 eV, or more than its own size.", "HSE06, a screened hybrid": {"k_mesh": "2×2×2, shifted off Γ", "spin": "It was run without spin.", "outcome": "The dopant mixes so strongly with the host's valence band that its holes are neither clearly free nor clearly bound, so they are given no number, Fermi level or mass.", "undoped_gap_eV": 0.733, "conduction_edge": {"shift_eV": 0.101, "weight_kept_percent": 74, "on_the_dopant_percent": 1.0, "split_between": [{"shift_eV": -0.488, "weight_percent": 7}, {"shift_eV": -0.248, "weight_percent": 21}, {"shift_eV": 0.135, "weight_percent": 24}, {"shift_eV": 0.237, "weight_percent": 15}, {"shift_eV": 0.401, "weight_percent": 15}]}, "valence_edge": {"note": "It isn't well defined, since the dopant spreads its weight over levels that lie well apart.", "split_between": [{"shift_eV": -0.463, "weight_percent": 13}, {"shift_eV": -0.381, "weight_percent": 25}, {"shift_eV": 0.044, "weight_percent": 25}, {"shift_eV": 0.879, "weight_percent": 17}]}, "gap_between_the_cell's_filled_and_empty_bands_at_the_k_points_run_eV": 0.132, "next_valleys": [{"band": "conduction", "at": "Γ", "from_the_edge_when_undoped_eV": -0.047, "change_eV": -0.048}, {"band": "conduction", "at": "0.81 of the way from Γ to X", "from_the_edge_when_undoped_eV": 0.323, "change_eV": -0.211}], "impurity_bands_in_the_gap": [{"range_at_its_few_k_points_eV": [0.18, 0.84], "on_the_dopant_percent": 3, "on_its_neighbours_percent": 40, "can_hold_electrons": 2}], "energies_looked_at_eV": [-1.4, 2.8], "notes": ["Its k-mesh is too coarse to give a wide band's mean level or filling, and may part one such band into several entries.", "In this method the undoped conduction band has another state 0.03 eV further into the gap than the edge that is followed, and so a narrower gap than is given."]}, "r²SCAN, a meta-GGA": {"k_mesh": "6×6×6, shifted off Γ", "spin": "It was run without spin.", "outcome": "The dopant mixes so strongly with the host's valence band that its holes are neither clearly free nor clearly bound, so they are given no number, Fermi level or mass.", "undoped_gap_eV": 0.448, "conduction_edge": {"shift_eV": 0.108, "weight_kept_percent": 73, "on_the_dopant_percent": 1.1, "split_between": [{"shift_eV": -0.449, "weight_percent": 7}, {"shift_eV": -0.245, "weight_percent": 20}, {"shift_eV": 0.144, "weight_percent": 24}, {"shift_eV": 0.249, "weight_percent": 14}, {"shift_eV": 0.4, "weight_percent": 15}]}, "valence_edge": {"note": "It isn't well defined, since the dopant spreads its weight over levels that lie well apart.", "split_between": [{"shift_eV": -0.497, "weight_percent": 11}, {"shift_eV": -0.377, "weight_percent": 25}, {"shift_eV": -0.012, "weight_percent": 21}, {"shift_eV": 0.504, "weight_percent": 8}, {"shift_eV": 0.653, "weight_percent": 20}]}, "gap_between_the_cell's_filled_and_empty_bands_at_the_k_points_run_eV": -0.212, "next_valleys": [{"band": "conduction", "at": "Γ", "from_the_edge_when_undoped_eV": -0.061, "change_eV": null}, {"band": "conduction", "at": "0.81 of the way from Γ to X", "from_the_edge_when_undoped_eV": 0.346, "change_eV": -0.233}], "impurity_bands_in_the_gap": [{"mean_eV": 0.14, "range_eV": [-0.22, 0.6], "filled_percent": 3, "on_the_dopant_percent": 3, "on_its_neighbours_percent": 37, "can_hold_electrons": 2}], "energies_looked_at_eV": [-1.3, 2.4], "notes": ["The cell's own gap is negative, as its filled and empty bands overlap.", "In this method the undoped conduction band has another state 0.06 eV further into the gap than the edge that is followed, and so a narrower gap than is given."]}, "TASK, a meta-GGA made for band gaps": {"k_mesh": "6×6×6, shifted off Γ", "spin": "It was run without spin.", "outcome": "The dopant mixes so strongly with the host's valence band that its holes are neither clearly free nor clearly bound, so they are given no number, Fermi level or mass.", "undoped_gap_eV": 0.786, "conduction_edge": {"note": "It isn't well defined, since the dopant spreads its weight over levels that lie well apart.", "split_between": [{"shift_eV": -0.311, "weight_percent": 20}, {"shift_eV": 0.155, "weight_percent": 24}, {"shift_eV": 0.2, "weight_percent": 15}, {"shift_eV": 0.4, "weight_percent": 16}]}, "valence_edge": {"note": "It isn't well defined, since the dopant spreads its weight over levels that lie well apart.", "split_between": [{"shift_eV": -0.525, "weight_percent": 12}, {"shift_eV": -0.404, "weight_percent": 25}, {"shift_eV": 0.029, "weight_percent": 24}, {"shift_eV": 0.774, "weight_percent": 25}]}, "gap_between_the_cell's_filled_and_empty_bands_at_the_k_points_run_eV": -0.157, "next_valleys": [{"band": "conduction", "at": "Γ", "from_the_edge_when_undoped_eV": -0.077, "change_eV": null}, {"band": "conduction", "at": "0.81 of the way from Γ to X", "from_the_edge_when_undoped_eV": 0.439, "change_eV": null}], "impurity_bands_in_the_gap": [{"mean_eV": 0.22, "range_eV": [-0.13, 0.75], "filled_percent": 2, "on_the_dopant_percent": 3, "on_its_neighbours_percent": 40, "can_hold_electrons": 2}], "energies_looked_at_eV": [-1.0, 2.8], "notes": ["The cell's own gap is negative, as its filled and empty bands overlap.", "In this method the undoped conduction band has another state 0.08 eV further into the gap than the edge that is followed, and so a narrower gap than is given."]}, "LAK, a meta-GGA made for gaps and bonding": {"k_mesh": "6×6×6, shifted off Γ", "spin": "It was run without spin.", "outcome": "The dopant mixes so strongly with the host's valence band that its holes are neither clearly free nor clearly bound, so they are given no number, Fermi level or mass.", "undoped_gap_eV": 0.754, "conduction_edge": {"shift_eV": 0.086, "weight_kept_percent": 75, "on_the_dopant_percent": 1.0, "split_between": [{"shift_eV": -0.267, "weight_percent": 20}, {"shift_eV": 0.154, "weight_percent": 39}, {"shift_eV": 0.354, "weight_percent": 16}]}, "valence_edge": {"note": "It isn't well defined, since the dopant spreads its weight over levels that lie well apart.", "split_between": [{"shift_eV": -0.44, "weight_percent": 13}, {"shift_eV": -0.361, "weight_percent": 25}, {"shift_eV": 0.049, "weight_percent": 25}, {"shift_eV": 0.766, "weight_percent": 23}]}, "gap_between_the_cell's_filled_and_empty_bands_at_the_k_points_run_eV": -0.084, "next_valleys": [{"band": "conduction", "at": "Γ", "from_the_edge_when_undoped_eV": 0.032, "change_eV": null}, {"band": "conduction", "at": "0.81 of the way from Γ to X", "from_the_edge_when_undoped_eV": 0.301, "change_eV": -0.233}], "impurity_bands_in_the_gap": [{"mean_eV": 0.29, "range_eV": [-0.04, 0.76], "filled_percent": 1, "on_the_dopant_percent": 3, "on_its_neighbours_percent": 40, "can_hold_electrons": 2}], "energies_looked_at_eV": [-0.9, 2.7], "notes": ["The cell's own gap is negative, as its filled and empty bands overlap."]}}, "run_times": ["PBEsol relaxation of a doped cell in VASP, 6 runs (64 atoms): 266 to 358 s each on 8 vCPUs (AMD EPYC).", "r²SCAN relaxation of a doped cell in VASP, 7 runs (64 atoms): 308 to 1,337 s each on 32 vCPUs (AMD EPYC, Intel Xeon).", "r²SCAN relaxation of a doped cell in VASP, 3 runs (32 atoms): 362 to 1,017 s each on 8 vCPUs (AMD EPYC, Intel Xeon).", "r²SCAN bands of the doped cell in VASP (32 atoms): 698 s on 16 vCPUs (AMD EPYC).", "r²SCAN stress of the doped cell in VASP (32 atoms): 1,222 s on 16 vCPUs (AMD EPYC).", "r²SCAN stress of the undoped cell in VASP (32 atoms): 746 s on 8 vCPUs (AMD EPYC).", "r²SCAN bands of the undoped cell in VASP (32 atoms): 279 s on 16 vCPUs (AMD EPYC).", "TASK bands of the doped cell in VASP (32 atoms): 545 s on 16 vCPUs (AMD EPYC).", "TASK bands of the undoped cell in VASP (32 atoms): 288 s on 16 vCPUs (AMD EPYC).", "LAK bands of the doped cell in VASP (32 atoms): 598 s on 16 vCPUs (AMD EPYC).", "LAK bands of the undoped cell in VASP (32 atoms): 265 s on 16 vCPUs (AMD EPYC).", "HSE06 bands of the doped cell in VASP (32 atoms): 489 s on 32 vCPUs (AMD EPYC).", "HSE06 bands of the undoped cell in VASP (32 atoms): 485 s on 32 vCPUs (AMD EPYC)."]}